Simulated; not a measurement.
{"material": "amorphous B₄₃C₂₆H₂₂N₉ at 2.333 g/cm³", "family": "covalent amorphous films", "design": {"base": "B", "second": "N", "second_percent": 9, "third": "C", "third_percent": 26, "fourth": "H", "fourth_percent": 22, "packing": 89}, "nominal_atomic_percent": {"B": 43.0, "C": 26.0, "H": 22.0, "N": 9.0}, "method": "One cell of this glass, which learned potentials quenched from the melt and DFT then relaxed. One cell's values scatter about the glass's. Springs hindered gas molecules from forming while it was hot, and where there is Si they also hinder any O from bonding to C or H. The density is an input. So fast a quench leaves far more dangling bonds than a real film has, and the composition may really crystallise or unmix. VASP then calculated the cells in r²SCAN+rVV10 at one k-point, without spin. A cell counts as relaxed if no force is over 0.15 eV/Å. A learned potential proposes how the ions follow a strain or a field, and directions in which it slides are pinned. That can leave one cell's modulus a fifth too high. The moduli are Voigt's averages, an upper bound. Neighbours are counted within 0.4 Å of the sum of their covalent radii but not across four-membered rings, and their means are over the atoms other than hydrogen. The mean bond length averages each kind of bond's median, and leaves out bonds to hydrogen. The formation energy is from the elements' crystals and molecules, whose runs had their own cutoff and k-meshes, with no correction. The electrons' responses are plain r²SCAN's. The spectrum is of independent electrons on a finer mesh, with the empty bands raised by HSE06's shift. The index is at 633 nm, from ε∞ in a finite field, with that spectrum's dispersion. A defect's absorption can pull a cell's index below √ε∞.", "check_against_measurements": {"summary": "Against measurements on deposited films, at their measured densities, this method's mean error, and its root-mean-square error in a change, were: Young's modulus 15% high and 31% (9 cases, and 4 with no value); index 31% high and 76% (10 cases, and 7 with no value); dielectric constant κ 4% low and 23% (13 cases, and 1 with no value). Over amorphous materials of all sorts, they were 1% high and 2% for 50 bond lengths, and 1% high and 13% for 53 coordination numbers. The index did no better than predicting no change. No formation energy or thermal conductivity was compared.", "properties": {"Young's modulus": {"bar": "missed, with an error in a change of 31%, against a bar of 22% and 143% for predicting no change", "least_change_taken_as_resolved": "37%"}, "dielectric constant κ": {"bar": "missed, with an error in a change of 23%, against a bar of 15% and 40% for predicting no change", "least_change_taken_as_resolved": "27%"}, "mean bond length": {"bar": "missed, with an error in a change of 2.7% among films, against a bar of 2% and 22% for predicting no change", "least_change_taken_as_resolved": "4%"}, "mean coordination number": {"bar": "missed, with an error in a change of 13% (15% among films), against a bar of 10% and 69% for predicting no change", "least_change_taken_as_resolved": "17%"}}, "failed": {"refractive index": "an error in a change of 76%, against a bar of 3.5% and 18% for predicting no change"}}, "atoms_in_the_cell": {"B": 50, "C": 30, "H": 26, "N": 10}, "density_g_per_cm3": 2.333, "mean_coordination": 4.033, "mean_bond_length_angstrom": 1.619, "formation_energy_ev_per_atom": 0.05, "pressure_gpa": 10.035, "failures": ["It gave no elastic constants. The learned potential, which proposes the ions' moves, kept sliding into other minima."], "structure_from_the_learned_potential": {"cubic_cell_side_angstrom": 9.124, "positions_angstrom": {"B": [[4.68, 4.945, 8.446], [9.019, 7.099, 6.929], [8.855, 3.747, 1.16], [9.061, 5.385, 4.744], [3.336, 0.876, 4.675], [1.932, 6.538, 7.477], [8.701, 7.825, 0.057], [8.586, 7.0, 5.385], [6.146, 8.343, 6.128], [0.938, 1.588, 0.378], [2.9, 0.371, 0.779], [3.736, 3.3, 3.705], [3.8, 7.132, 0.502], [1.797, 5.108, 5.173], [8.058, 5.365, 0.852], [2.203, 1.423, 7.417], [4.595, 8.857, 6.634], [0.427, 5.798, 8.031], [1.393, 8.776, 7.689], [7.617, 0.092, 4.784], [6.298, 5.344, 6.31], [8.277, 0.325, 7.165], [0.523, 4.167, 5.867], [8.015, 4.019, 7.877], [6.845, 4.909, 2.611], [6.444, 3.305, 0.928], [1.546, 3.818, 8.391], [0.101, 1.377, 2.541], [6.834, 0.432, 0.223], [5.858, 3.118, 6.959], [5.265, 7.374, 7.285], [3.456, 5.506, 6.872], [2.858, 7.504, 5.153], [1.749, 3.296, 2.162], [0.724, 8.732, 4.078], [5.193, 6.421, 3.254], [4.178, 4.838, 1.842], [7.16, 6.932, 6.419], [7.84, 4.183, 5.398], [7.296, 5.884, 5.0], [5.975, 0.86, 6.761], [2.695, 5.293, 8.537], [8.079, 6.813, 3.521], [3.128, 8.047, 3.062], [4.099, 5.746, 4.467], [2.033, 3.237, 5.651], [5.901, 2.132, 4.313], [1.498, 1.978, 4.371], [4.866, 2.255, 0.276], [3.286, 3.854, 7.754]], "C": [[7.9, 1.792, 3.244], [5.814, 8.337, 0.545], [1.099, 3.165, 0.678], [3.88, 5.593, 0.474], [6.652, 6.165, 3.509], [3.764, 1.629, 1.154], [5.583, 2.114, 5.864], [5.627, 3.966, 2.145], [2.833, 4.952, 3.993], [3.227, 8.931, 5.813], [2.995, 2.348, 4.647], [5.218, 3.166, 3.359], [4.196, 7.321, 4.017], [0.306, 4.313, 7.458], [2.899, 4.282, 2.711], [4.982, 5.879, 7.155], [4.91, 3.372, 8.27], [1.965, 0.679, 8.722], [8.219, 8.962, 0.993], [8.352, 4.741, 2.246], [6.788, 0.94, 3.769], [0.899, 0.731, 5.217], [7.106, 0.94, 7.89], [9.106, 5.635, 3.14], [2.907, 8.072, 1.485], [4.788, 5.154, 5.762], [4.727, 7.999, 8.66], [2.376, 2.864, 7.111], [1.854, 0.327, 6.347], [8.61, 0.888, 5.785]], "H": [[1.558, 6.875, 3.606], [6.302, 0.311, 3.02], [7.912, 8.609, 1.972], [4.796, 0.767, 7.39], [3.03, 2.423, 1.172], [7.408, 1.981, 8.028], [8.256, 2.402, 4.052], [4.733, 6.123, 2.18], [5.973, 1.563, 1.806], [7.292, 3.567, 4.574], [7.537, 2.537, 2.547], [1.898, 7.659, 1.355], [6.392, 7.422, 0.705], [0.62, 0.152, 2.956], [3.523, 0.329, 3.491], [6.217, 8.246, 4.936], [5.37, 8.547, 1.525], [2.231, 7.678, 7.897], [4.18, 1.525, 2.151], [8.303, 1.928, 5.824], [4.117, 8.907, 8.57], [7.632, 6.557, 7.476], [4.909, 7.939, 4.54], [4.657, 4.077, 5.775], [0.966, 5.816, 2.718], [4.498, 2.108, 5.907]], "N": [[1.9, 7.77, 3.956], [7.034, 4.057, 6.782], [8.484, 8.055, 4.276], [2.413, 6.287, 6.068], [7.621, 4.002, 0.184], [9.084, 0.964, 1.153], [9.049, 8.32, 7.789], [8.786, 6.382, 0.119], [1.148, 2.309, 3.002], [6.225, 1.82, 0.856]]}}, "structure_relaxed_by_dft": {"cubic_cell_side_angstrom": 9.124, "positions_angstrom": {"B": [[4.69, 4.935, 8.411], [9.008, 7.079, 6.946], [8.794, 3.726, 1.169], [0.043, 5.391, 4.726], [3.586, 0.984, 4.865], [1.828, 6.553, 7.511], [8.653, 7.831, 0.072], [8.629, 7.028, 5.396], [6.069, 8.265, 6.211], [0.901, 1.571, 0.411], [2.864, 0.333, 0.815], [3.751, 3.279, 3.79], [3.758, 7.072, 0.522], [1.808, 5.097, 5.171], [8.054, 5.362, 0.858], [2.196, 1.388, 7.467], [4.595, 8.866, 6.835], [0.498, 5.725, 8.161], [1.33, 8.761, 7.714], [7.734, 0.119, 4.691], [6.434, 5.231, 6.078], [8.271, 0.328, 7.145], [0.495, 4.144, 5.866], [7.941, 4.047, 7.866], [6.826, 4.971, 2.622], [6.379, 3.356, 0.943], [1.433, 3.805, 8.416], [0.092, 1.38, 2.563], [6.816, 0.527, 0.194], [5.791, 3.12, 6.9], [5.204, 7.28, 7.292], [3.269, 5.662, 7.042], [2.655, 7.65, 5.371], [1.711, 3.288, 2.172], [0.806, 8.764, 4.052], [5.555, 6.759, 2.934], [4.07, 4.676, 1.756], [7.168, 6.888, 6.393], [7.824, 4.226, 5.341], [7.387, 5.933, 4.937], [6.034, 0.827, 6.792], [2.551, 5.291, 8.554], [8.257, 6.859, 3.415], [3.091, 7.699, 2.989], [4.127, 5.705, 4.471], [1.993, 3.27, 5.74], [5.877, 2.06, 4.294], [1.525, 1.979, 4.39], [4.835, 2.247, 0.234], [3.229, 3.789, 7.783]], "C": [[7.905, 1.74, 3.272], [5.772, 8.449, 0.394], [1.032, 3.155, 0.711], [3.837, 5.524, 0.478], [6.841, 6.288, 3.492], [3.734, 1.598, 1.124], [5.593, 2.037, 5.851], [5.561, 4.05, 2.168], [2.882, 4.882, 4.014], [3.291, 8.95, 5.922], [2.967, 2.383, 4.745], [5.201, 3.17, 3.406], [4.288, 7.066, 3.719], [0.223, 4.325, 7.461], [2.865, 4.249, 2.704], [4.774, 5.853, 7.116], [4.851, 3.381, 8.217], [1.92, 0.625, 8.756], [8.125, 8.979, 0.989], [8.342, 4.749, 2.257], [6.769, 0.873, 3.76], [0.942, 0.737, 5.214], [7.177, 1.038, 7.896], [0.08, 5.637, 3.093], [2.835, 7.989, 1.488], [4.941, 5.161, 5.709], [4.623, 7.961, 8.635], [2.262, 2.835, 7.223], [1.857, 0.291, 6.373], [8.636, 0.88, 5.763]], "H": [[1.548, 6.848, 3.829], [6.332, 0.235, 2.985], [7.807, 8.6, 1.963], [4.857, 0.813, 7.525], [2.944, 2.353, 1.075], [7.503, 2.082, 7.949], [8.211, 2.366, 4.087], [5.435, 6.733, 1.767], [5.927, 1.608, 1.818], [7.323, 3.572, 4.519], [7.56, 2.468, 2.534], [1.792, 7.647, 1.339], [6.382, 7.55, 0.529], [0.749, 0.099, 2.901], [4.221, 0.661, 3.888], [5.989, 8.119, 5.039], [5.359, 8.627, 1.398], [2.16, 7.639, 7.996], [4.122, 1.597, 2.147], [8.336, 1.929, 5.817], [3.923, 8.808, 8.488], [7.664, 6.476, 7.445], [4.706, 7.737, 4.484], [4.585, 4.129, 5.806], [1.064, 5.731, 2.641], [4.494, 2.029, 5.912]], "N": [[1.977, 7.766, 4.024], [7.001, 4.016, 6.755], [8.585, 8.059, 4.244], [2.369, 6.34, 6.058], [7.545, 4.052, 0.179], [9.053, 0.954, 1.183], [9.002, 8.302, 7.806], [8.795, 6.379, 0.165], [1.139, 2.311, 3.024], [6.192, 1.875, 0.87]]}}, "run_times": ["melt and quenches on learned NEPs in LAMMPS, and an anneal on PET-MAD-S 1.6, 6 runs (116 to 119 atoms): 4,823 to 5,318 s each on 4 vCPUs (AMD EPYC, Intel Xeon).", "r²SCAN+rVV10 relaxation in VASP, 6 runs (116 to 119 atoms): 451 to 860 s each on 16 vCPUs (AMD EPYC, Intel Xeon).", "r²SCAN response to a field in VASP, 4 runs (116 to 119 atoms): 404 to 791 s each on 16 vCPUs (AMD EPYC, Intel Xeon).", "r²SCAN+rVV10 force constants in VASP, with no result: 357 s on 16 vCPUs (AMD EPYC).", "r²SCAN+rVV10 elastic constants in VASP, 4 runs (116 to 119 atoms): 731 to 1,162 s each on 16 vCPUs (AMD EPYC, Intel Xeon).", "HSE06 levels in VASP, 4 runs (116 to 119 atoms): 36 to 66 s each on 16 vCPUs (AMD EPYC, Intel Xeon).", "r²SCAN optical spectrum in VASP, 4 runs (116 to 119 atoms): 156 to 265 s each on 16 vCPUs (AMD EPYC, Intel Xeon).", "r²SCAN+rVV10 force constants in VASP, 3 runs (116 to 119 atoms): 506 to 898 s each on 16 vCPUs (AMD EPYC).", "r²SCAN+rVV10 elastic constants in VASP, with no result, 2 runs: 281 to 310 s each on 16 vCPUs (AMD EPYC)."]}